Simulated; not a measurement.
{"formula": "Sr2MgZn3Ge4", "space_group": "P-4m2", "property": "orbital make-up of the electronic states", "method": {"name": "r²SCAN, with Löwdin's projections of the states", "program": "our DFT code", "known_error": "In our tests on 61 crystals, our DFT code and VASP agreed within 0.05 eV on a centre and 1 point on a share nine times in ten, but another choice of orbitals often changes a share by 10 to 60% of itself, and typically moves a centre by 0.1 eV, or by 0.3 for an early metal's d and 0.7 for a metal's p."}, "notes": ["Our DFT code projects the states on free atoms' orbitals, made orthogonal by Löwdin's method, and our own script averages over energy, so counts and shares are approximate.", "A shell's centre is the mean energy of the middle 80% of its filled states, over all its element's atoms, and its marks are the means around their 10% and 90% points. Its count includes its share of the bonds, so a formally empty shell has one too.", "In our tests against measurement (in arXiv:1505.05245 and arXiv:2007.11150), r²SCAN put the d states of Zn and Cd 1.6 to 3.2 eV too high.", "Energies are from the Fermi level, and states are counted down to −17 eV. A shell may have gaps between its marks, so its centre is a mean and needn't be a level. Weight in a distant band can pull a mark far out, and the centre too.", "Densities of states are of both spins, and are converged to about 5%, except beside narrow peaks and in dips. Those at the Fermi level are averaged over about 0.1 eV, so beside a steep edge they take in its tail.", "The rest of the states lies in shells that aren't named, such as most elements' outer s, or in no orbital, as between the atoms. Most metals' empty p shells aren't projected on, so their neighbours' counts and shares take in part of that weight.", "The empty d shell of Sr is projected on for the shares, and not for the counts.", "The d shell of Sr is wide enough to take in part of the neighbours' states, so its weight at the Fermi level can be too high."], "structure": {"cell": {"a": 4.39, "c": 10.852}, "sites": [["Sr", "2g", 0, 0.5, 0.2576], ["Mg", "1a", 0, 0, 0], ["Zn", "1b", 0.5, 0.5, 0], ["Zn", "2g", 0, 0.5, 0.6304], ["Ge", "1c", 0.5, 0.5, 0.5], ["Ge", "1d", 0, 0, 0.5], ["Ge", "2g", 0, 0.5, 0.8593]], "relaxed_in": "r²SCAN", "starting_structure": "a calculated one from the Alexandria database"}, "values": {"filled_shells": {"Zn 3d": {"electrons_per_atom": 10.0, "centre_eV": -7.66, "lower_mark_eV": -8.0, "upper_mark_eV": -7.3}, "Ge 4s": {"electrons_per_atom": 1.7, "centre_eV": -8.43, "lower_mark_eV": -10.5, "upper_mark_eV": -3.6}, "Ge 4p": {"electrons_per_atom": 3.8, "centre_eV": -2.6, "lower_mark_eV": -6.1, "upper_mark_eV": -0.7}}, "states_at_the_fermi_level_per_eV_per_atom": 0.24, "mean_states_per_eV_per_atom_in_ranges_from_the_fermi_level": {"−1.5 to 0 eV": 0.35, "−0.3 to 0 eV": 0.2, "0 to 0.3 eV": 0.19, "0 to 1.5 eV": 0.22}, "shares_at_the_fermi_level_percent": {"Ge 4p": 71, "Sr 4d": 14, "Ge 4s": 6, "Zn 3d": 2, "the rest": 7}, "states_at_the_fermi_level_per_eV_per_atom_of_its_element": {"Sr 4d": 0.16, "Zn 3d": 0.014, "Ge 4s": 0.038, "Ge 4p": 0.42}}, "ground_state": {"method": "r²SCAN", "program": "our DFT code", "energy_above_hull_meV_per_atom": 1, "magnetic_order": "none"}, "notes_on_the_results": {"notes": ["Within 1.5 eV of the Fermi level the density of states, per eV and atom and averaged over about 0.1 eV, is highest (0.52) at the lower end of that range. Within 1.5 eV of the Fermi level it is lowest (0.090) at +0.50 eV."]}, "run_times": {"this_property": ["Our DFT code, r²SCAN single point with density of states, 2 runs (10 atoms, 256 k-points, 1,350-point k-mesh for the density of states): 30 to 35 s each on 16 vCPUs (AMD EPYC).", "Of these, the runs added for the analysis of the shells (methods run: r²SCAN) used 8.0 vCPU-minutes.", "Of these, the runs added for the analysis of the Fermi level (methods run: r²SCAN) used 9.3 vCPU-minutes.", "A calculation may also rest on runs that weren't added for it."]}}